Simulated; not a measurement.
{"formula": "Cs2Y6N2Te7", "space_group": "C2/m", "property": "electric field gradients and quadrupole couplings", "method": {"name": "r²SCAN+rVV10", "program": "dft", "known_error": "In our tests on 74 crystals, 83 quadrupole couplings of various elements lay typically 10% from the measured ones, and within 25% four times in five, though small ones can be far off."}, "notes": ["The gradients are for atoms at rest. Vzz is the tensor's principal value of largest size. A coupling is the size of eQVzz/h, for the isotope's tabulated quadrupole moment Q (Stone, IAEA, INDC(NDS)-0833, 2021). A site's number counts its element's sites in the structure's order.", "Spin–orbit coupling is left out, which can move the gradients at and beside Te. In our tests it moved some heavy elements' by next to nothing, and Bi's in Bi₂Se₃ by over half.", "The remaining notes are on the crystal's structure and ground state.", "Without spin–orbit coupling, a narrow gap in r²SCAN+rVV10 of a compound of Sb, Te, Hg or Tl can be too wide as well as too narrow.", "With spin–orbit coupling a gap in r²SCAN+rVV10 is usually too narrow, so it needn't be nearer the real one than the gap without."], "caution": "Some of these results are doubtful; see the notes after them.", "values": {"sites": {"Cs": {"Vzz_1e21_V_per_m2": 6.77, "asymmetry": 0.26, "isotope": "133Cs", "quadrupole_coupling_size_MHz": 0.562, "highest_NQR_line_MHz": 0.12}, "Y1": {"Vzz_1e21_V_per_m2": -10.4, "asymmetry": 0.19}, "Y2": {"Vzz_1e21_V_per_m2": -11.5, "asymmetry": 0.2}, "Y3": {"Vzz_1e21_V_per_m2": -12.0, "asymmetry": 0.32}, "N": {"Vzz_1e21_V_per_m2": 1.73, "asymmetry": 0.84, "Vzz_axis": "along b", "isotope": "14N", "quadrupole_coupling_size_MHz": 0.854, "highest_NQR_line_MHz": 0.819}, "Te1": {"Vzz_1e21_V_per_m2": -8.16, "asymmetry": 0.19}, "Te2": {"Vzz_1e21_V_per_m2": 2.9, "asymmetry": 0.66}, "Te3": {"Vzz_1e21_V_per_m2": -7.88, "asymmetry": 0.59}, "Te4": {"Vzz_1e21_V_per_m2": -8.72, "asymmetry": 0.48}}}, "structure": {"cell": {"a": 23.864, "b": 4.191, "c": 11.353, "beta": 103.77}, "sites": [["Cs", "4i", 0.0655, 0, 0.6969], ["Y", "4i", 0.1653, 0, 0.3892], ["Y", "4i", 0.2156, 0, 0.1296], ["Y", "4i", 0.4089, 0, 0.8632], ["N", "4i", 0.1377, 0, 0.1941], ["Te", "2a", 0, 0, 0], ["Te", "4i", 0.2396, 0, 0.6615], ["Te", "4i", 0.3359, 0, 0.0595], ["Te", "4i", 0.4241, 0, 0.5946]], "relaxed_in": "r²SCAN+rVV10", "starting_structure": "a guess, made by putting other elements into another crystal's structure, and relaxing or resizing it with learned potentials"}, "ground_state": {"method": "r²SCAN+rVV10", "program": "dft", "energy_above_hull_meV_per_atom": 0, "magnetic_order": "none"}, "notes_on_the_results": {"notes": ["By Löwdin's projections, N's p orbital along the axis of Vzz holds 1.38 electrons, and the two across it 1.42 each on average. These counts move charge from anions to cations, so they compare only between sites with like neighbours, and to about 0.03 electron. In our tests an imbalance of under 0.2 electron followed the gradient poorly.", "Where the asymmetry is near 1, Vzz's sign and axis say little."]}, "run_times": {"this_property": ["r²SCAN+rVV10 single point with electric field gradients (17 atoms, 90 k-points): 29 s on 16 vCPUs (Intel Xeon).", "r²SCAN+rVV10 single point (17 atoms, 90 k-points): 36 s on 16 vCPUs (Intel Xeon).", "Together these used 17 vCPU-minutes."]}}